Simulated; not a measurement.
{"formula": "MoCrP2", "space_group": "Imm2", "property": "Bader charges", "method": {"name": "r²SCAN, with Bader's analysis of the density", "program": "our DFT code", "known_error": "In our tests on over 100 crystals, our DFT code's and VASP's mean charges of an element differed by 0.01 e in the median, and by about 0.3 e at most, in perchlorates, where our DFT code's match a calculation with all the electrons."}, "notes": ["A Bader charge is not an oxidation state: in a salt it's usually smaller, and in an alloy it also counts how the atoms share the space.", "Our own script averages the atoms' charges, and gives any maximum of the density on a bond between two like atoms of a non-metal or metalloid to those atoms.", "Electrons between the atoms, as in an electride, count as an atom's unless the density has a maximum there.", "The remaining notes are on the crystal's structure and ground state.", "r²SCAN puts the magnetic metals Cr, Fe and Co too low in energy beside many of their compounds, so one that has been made can seem unstable, most of all where that element is among its competing phases.", "r²SCAN can give a metal moments that are too large, or that the real one lacks, and can choose the wrong order."], "values": {"mean_charges_e": {"Mo": 0.79, "Cr": 0.94, "P": -0.87}, "mean_basin_volumes_Å3": {"Mo": 13.8, "Cr": 9.8, "P": 15.8}}, "structure": {"cell": {"a": 3.236, "b": 3.167, "c": 10.756}, "sites": [["Mo", "2a", 0, 0, 0], ["Cr", "2b", 0, 0.5, 0.2563], ["P", "2a", 0, 0, 0.5916], ["P", "2b", 0, 0.5, 0.8286]], "relaxed_in": "r²SCAN", "starting_structure": "a calculated one from the Alexandria database"}, "ground_state": {"method": "r²SCAN", "program": "our DFT code", "energy_above_hull_meV_per_atom": 96, "magnetic_order": "antiferromagnetic"}, "run_times": {"this_property": ["Our DFT code, r²SCAN single point with Bader charges (8 atoms, 792 k-points, spin-polarised): 49 s on 16 vCPUs (Intel Xeon)."]}}